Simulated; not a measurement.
{"formula": "C18H14FNO4", "space_group": "P2_1", "property": "Bader charges", "method": {"name": "r²SCAN+rVV10, with Bader's analysis of the density", "program": "our DFT code", "known_error": "In our tests on over 100 crystals, our DFT code's and VASP's mean charges of an element differed by 0.01 e in the median, and by about 0.3 e at most, in perchlorates, where our DFT code's match a calculation with all the electrons."}, "notes": ["Sites are numbered by element in the order of the structure's list, and are given only where an element's atoms differ by 0.05 e or more.", "A Bader charge is not an oxidation state: in a salt it's usually smaller, and in an alloy it also counts how the atoms share the space.", "Our own script averages the atoms' charges, and gives any maximum of the density on a bond between two like atoms of a non-metal or metalloid to those atoms.", "The remaining notes are on the crystal's structure and ground state.", "In a crystal of molecules, the gap in r²SCAN+rVV10 was typically 35 to 45% narrower than by G₀W₀ in our tests."], "values": {"mean_charges_e": {"C": 0.31, "H": 0.08, "O": -1.17, "N": -1.28, "F": -0.7}, "charges_of_unlike_sites_e": {"C1": 0.03, "C2": 0.47, "C3": 0.49, "C4": 0.02, "C5": 0.93, "C6": 0.04, "C7": 1.44, "C8": 0.36, "C9": -0.02, "C10": 0.06, "C11": 1.44, "C12": 0.43, "C13": 0.01, "C14": -0.01, "C15": -0.02, "C16": 0.0, "C17": 0.0, "C18": -0.04, "H1": 0.09, "H2": 0.1, "H3": 0.07, "H4": 0.07, "H5": 0.09, "H6": 0.08, "H7": 0.06, "H8": 0.09, "H9": 0.08, "H10": 0.08, "H11": 0.07, "H12": 0.07, "H13": 0.05, "H14": 0.08, "O1": -1.13, "O2": -1.22, "O3": -1.13, "O4": -1.23}, "mean_basin_volumes_Å3": {"C": 9.1, "H": 6.2, "O": 15.9, "N": 10.7, "F": 15.7}}, "structure": {"cell": {"a": 7.446, "b": 6.864, "c": 13.647, "beta": 95.84}, "sites": [["C", "2a", 0.0192, 0.0099, 0.1843], ["C", "2a", 0.0155, 0.3193, 0.8428], ["C", "2a", 0.0257, 0.6657, 0.2217], ["C", "2a", 0.0954, 0.0424, 0.2811], ["C", "2a", 0.1148, 0.0436, 0.9169], ["C", "2a", 0.1016, 0.6943, 0.3165], ["C", "2a", 0.1123, 0.8747, 0.5227], ["C", "2a", 0.1338, 0.8881, 0.3452], ["C", "2a", 0.2123, 0.8776, 0.6236], ["C", "2a", 0.3417, 0.0504, 0.637], ["C", "2a", 0.3878, 0, 0.4568], ["C", "2a", 0.379, 0.6148, 0.0756], ["C", "2a", 0.3841, 0.4319, 0.1186], ["C", "2a", 0.4373, 0.0685, 0.7394], ["C", "2a", 0.4449, 0.25, 0.7858], ["C", "2a", 0.4749, 0.0263, 0.5601], ["C", "2a", 0.4626, 0.7752, 0.1213], ["C", "2a", 0.476, 0.4101, 0.2119], ["H", "2a", 0.0122, 0.6299, 0.8658], ["H", "2a", 0.0613, 0.96, 0.9752], ["H", "2a", 0.1253, 0.1893, 0.3063], ["H", "2a", 0.1146, 0.8764, 0.6774], ["H", "2a", 0.1335, 0.5748, 0.3671], ["H", "2a", 0.2588, 0.0175, 0.9129], ["H", "2a", 0.2646, 0.1843, 0.6207], ["H", "2a", 0.2886, 0.7406, 0.6315], ["H", "2a", 0.3152, 0.3115, 0.0798], ["H", "2a", 0.3791, 0.3739, 0.7483], ["H", "2a", 0.4417, 0.3966, 0.4226], ["H", "2a", 0.4566, 0.9156, 0.0849], ["H", "2a", 0.4327, 0.6487, 0.441], ["H", "2a", 0.4782, 0.2678, 0.2469], ["O", "2a", 0.017, 0.9928, 0.8244], ["O", "2a", 0.0459, 0.3295, 0.4936], ["O", "2a", 0.0855, 0.2477, 0.9322], ["O", "2a", 0.4668, 0.0406, 0.3857], ["N", "2a", 0.2136, 0.922, 0.4442], ["F", "2a", 0.289, 0.6374, 0.9848]], "relaxed_in": "r²SCAN+rVV10", "starting_structure": "a measured one from the Crystallography Open Database"}, "ground_state": {"method": "r²SCAN+rVV10", "program": "our DFT code", "energy_above_hull_meV_per_atom": 258, "magnetic_order": "none"}, "notes_on_the_results": {"notes": ["The remaining notes are on the crystal's structure and ground state.", "Its volume ends 9% smaller than in the measured structure from which it began. The calculation leaves out thermal and zero-point expansion."]}, "run_times": {"this_property": ["Our DFT code, r²SCAN+rVV10 single point with Bader charges (76 atoms, 60 k-points): 28 s on 16 vCPUs (AMD EPYC)."]}}